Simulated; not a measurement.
{"formula": "Rh2O3", "space_group": "Pbcn", "property": "electronic permittivity and Born charges", "method": {"name": "HSE06 perturbation theory, with the ions held, on the structure from r²SCAN", "program": "dft", "known_error": "In our tests of HSE06 on 19 crystals without moments, the electronic permittivity was typically 2% from the measured one, and at worst 35% too low."}, "notes": ["Those differ slightly, which adds to the error of any difference between the runs, and can by itself fail a check.", "The structure's stability wasn't tested in HSE06.", "The remaining notes are on the crystal's structure and ground state.", "The measured crystal that matches it was made under high pressure, and may be only metastable at normal pressure."], "caution": "Some of these results are doubtful; see the notes after them.", "structure": {"cell": {"a": 7.265, "b": 5.183, "c": 5.389}, "sites": [["Rh", "8d", 0.1063, 0.2497, 0.0308], ["O", "4c", 0, 0.5511, 0.25], ["O", "8d", 0.1512, 0.1062, 0.3872]], "relaxed_in": "r²SCAN", "starting_structure": "a measured one from the Crystallography Open Database"}, "values": {"electronic_permittivity": null, "refractive_index": null, "principal_refractive_indices": null, "birefringence": null, "reflectance_below_the_gap": null, "electronic_polarisability_Å3_per_formula_unit": null, "electronic_permittivity_tensor": null, "born_charges_e": null}, "ground_state": {"method": "r²SCAN", "program": "dft", "energy_above_hull_meV_per_atom": 0, "magnetic_order": "none"}, "notes_on_the_results": {"notes": ["The numbers that follow are only as calculated, and are too unsure to count as results. The response to a field didn't converge with the k-points of our usual mesh, and a run on a finer one gave no result.", "Electronic permittivity ε∞, with the ions held: 8.65 along a, 9.38 along b and 9.92 along c, with a mean of 9.32. Well below the gap and above the vibrations, the mean gives a refractive index of 3.053, and the birefringence is 0.209.", "Born charges in e, as means over directions: Rh +2.49 (principal values +1.56, +2.49 and +3.42), O1 −1.71 (principal values −2.53, −2.22 and −0.38), O2 −1.63 (principal values −2.27, −1.96 and −0.66).", "Where the gap without exact exchange is narrow or closed, as it is here, HSE06's electronic permittivity can be far off.", "The remaining notes are on the crystal's structure and ground state.", "In our tests on compounds of Rh, Ir, Pd, Pt or Au with oxygen or a halogen, so narrow a gap in r²SCAN was typically 45 to 65% narrower than HSE06's, which may itself be too wide."]}, "run_times": {"this_property": ["HSE06 single point (20 atoms, 36 k-points): 21 s on 16 vCPUs (AMD EPYC).", "HSE06 DFPT permittivity and Born charges with their ground state (20 atoms, 36 k-points): 22 min on 16 vCPUs (AMD EPYC).", "r²SCAN DFPT permittivity and Born charges with their ground state (20 atoms, 36 k-points): 79 s on 16 vCPUs (AMD EPYC).", "r²SCAN DFPT permittivity and Born charges with their ground state (20 atoms, 120 k-points, further k-points of its own for the field's response): 22 s on 16 vCPUs (AMD EPYC).", "HSE06 DFPT permittivity and Born charges with their ground state, unfinished (20 atoms, 245 k-points): 10 h on 32 vCPUs (AMD EPYC).", "Together these used 327 vCPU-hours."]}}